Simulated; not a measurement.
{"formula": "Ca2La3Pt2", "space_group": "C2/m", "property": "electric field gradients and quadrupole couplings", "method": {"name": "r²SCAN", "program": "dft", "known_error": "These runs use's own PAW data, which differ from the ground state's."}, "notes": ["The gradients are for atoms at rest. Vzz is the tensor's principal value of largest size. A coupling is the size of eQVzz/h, for the isotope's tabulated quadrupole moment Q (Stone, IAEA, INDC(NDS)-0833, 2021). A site's number counts its element's sites in the structure's order.", "Spin–orbit coupling is left out, which can move the gradients at and beside Pt. In our tests it moved some heavy elements' by next to nothing, and Bi's in Bi₂Se₃ by over half.", "We haven't compared a gradient at Pt with measurement, so the known error doesn't cover it."], "caution": "Some of these results are doubtful; see the notes after them.", "values": {"sites": {"Ca": {"Vzz_1e21_V_per_m2": 2.79, "asymmetry": 0.07, "isotope": "43Ca", "quadrupole_coupling_size_MHz": 2.75, "highest_NQR_line_MHz": 0.589}, "La1": {"Vzz_1e21_V_per_m2": 10.7, "asymmetry": 0.17, "isotope": "139La", "quadrupole_coupling_size_MHz": 53.3, "highest_NQR_line_MHz": 11.4}, "La2": {"Vzz_1e21_V_per_m2": 3.02, "asymmetry": 0.55, "isotope": "139La", "quadrupole_coupling_size_MHz": 15.1, "highest_NQR_line_MHz": 3.12}, "Pt": {"Vzz_1e21_V_per_m2": -15.1, "asymmetry": 0.02, "Vzz_axis": "at 47° to its shortest bond (to La)"}}}, "structure": {"cell": {"a": 13.335, "b": 3.972, "c": 9.63, "beta": 119.1}, "sites": [["Ca", "4i", 0.3206, 0, 0.1918], ["La", "2a", 0, 0, 0], ["La", "4i", 0.117, 0, 0.4338], ["Pt", "4i", 0.3305, 0, 0.7484]], "relaxed_in": "r²SCAN", "starting_structure": "a calculated one from the Alexandria database"}, "ground_state": {"method": "r²SCAN", "program": "dft", "energy_above_hull_meV_per_atom": 34, "magnetic_order": "none"}, "notes_on_the_results": {"notes": ["By Löwdin's projections in the DFT code, Pt's d orbitals hold 8.99 electrons, and dxy + dx²−y² − (dxz + dyz)/2 − dz² is −0.02, with z along the axis of Vzz. These counts move charge from anions to cations, so they compare only between sites with like neighbours, and to about 0.03 electron. A positive imbalance makes Vzz more positive, but uneven p orbitals, which aren't counted, often outweigh it.", "The gradient at Pt is what is left of large parts that cancel.", "At Ca, La1 and La2, a coarser mesh of k-points may change the gradient by up to a quarter, or by 0.04 × 10²¹ V/m² where it is small."]}, "run_times": {"this_property": ["r²SCAN single point with electric field gradients (7 atoms, 1,800 k-points): 2.0 min on 16 vCPUs (Intel Xeon).", "r²SCAN single point with electric field gradients on a coarser k-mesh as a check (7 atoms, 864 k-points): 2.5 min on 4 vCPUs (Intel Xeon).", "r²SCAN single point (7 atoms, 432 k-points): 16 s on 16 vCPUs (AMD EPYC).", "Together these used 46 vCPU-minutes."]}}